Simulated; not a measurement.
{"formula": "Cs2KRhI6", "space_group": "Fm-3m", "property": "relaxed structure and formation energy", "method": {"name": "r²SCAN+rVV10", "program": "our DFT code"}, "notes": ["A learned potential took the relaxation's first steps, and DFT finished it. No distortion of lower symmetry was looked for, except any that an order of spins or orbitals brings, so the crystal may be unstable against one.", "The values with spin–orbit coupling rest on a further run, with no atom moved. All the others leave it out. In our tests on six compounds, our DFT code and VASP differed by 0.01 eV per atom on average in the coupling's effect on the formation energy.", "The hull is built from a list of measured and predicted phases of these elements, in the same method. Most of those were relaxed by a learned potential and then loosely by DFT, which in a few left the potential's cell as it was.", "In our tests the cohesive energies of 22 transition metals missed by 0.4 eV per atom on average, and a compound carries its elements' errors in proportion.", "The formation energy is relative to bcc Cs, bcc K, fcc Rh and solid I₂.", "Our list of phases has no other structure of this formula, so none was compared.", "In our tests on compounds of Rh, Ir, Pd, Pt or Au with oxygen or a halogen, the gap in r²SCAN+rVV10 was typically 30 to 50% narrower than HSE06's, which may itself be too wide.", "With spin–orbit coupling a gap in r²SCAN+rVV10 is usually too narrow, so it needn't be nearer the real one than the gap without."], "values": {"formation_energy_eV_per_atom": -1.145, "energy_above_hull_meV_per_atom": 59, "cohesive_energy_eV_per_atom": 2.85, "band_gap_eV": 1.29, "gap_is_direct": false, "least_direct_gap_eV": 1.31, "density_g_per_cm3": 4.63, "volume_Å3_per_atom": 41.98, "magnetic_order": "none", "formation_energy_with_spin_orbit_eV_per_atom": -1.132, "band_gap_with_spin_orbit_eV": 1.13, "least_direct_gap_with_spin_orbit_eV": 1.24, "dimensions_of_bonding": 3, "is_polar": false, "nearest_neighbours_Å": {"Rh–I": 2.68, "K–I": 3.26, "Cs–I": 4.21}, "neighbours": {"Cs": "12 I at 4.21 Å [CsI₁₂ cuboctahedron]", "K": "6 I at 3.26 Å [KI₆ octahedron]", "Rh": "6 I at 2.68 Å [RhI₆ octahedron]", "I": "1 Rh at 2.68 Å, 1 K at 3.26 Å and 4 Cs at 4.21 Å"}, "lowest_mixture_of_other_formulas": [{"formula": "Cs3Rh2I9", "space_group": "P6_3/mmc", "share_of_atoms": 0.7, "formation_energy_eV_per_atom": -0.978, "structure_is_by_analogy": true}, {"formula": "KI", "space_group": "Fm-3m", "share_of_atoms": 0.2, "formation_energy_eV_per_atom": -1.693, "structure_is_from": "the Materials Project"}, {"formula": "CsI", "space_group": "Pm-3m", "share_of_atoms": 0.1, "formation_energy_eV_per_atom": -1.802, "structure_is_from": "the Materials Project"}], "energy_above_that_mixture_meV_per_atom": 59}, "structure": {"cell": {"a": 11.886}, "sites": [["Cs", "8c", 0.25, 0.25, 0.25], ["K", "4a", 0, 0, 0], ["Rh", "4b", 0.5, 0.5, 0.5], ["I", "24e", 0.2745, 0, 0]], "relaxed_in": "r²SCAN+rVV10", "before_relaxation": {"source": "a calculated one from the Alexandria database", "space_group": "Fm-3m", "cell": {"a": 12.176}, "sites": [["Cs", "8c", 0.25, 0.25, 0.25], ["K", "4a", 0, 0, 0], ["Rh", "4b", 0.5, 0.5, 0.5], ["I", "24e", 0.2777, 0, 0]]}}, "notes_on_the_results": {"notes": ["No moments survive from a start with parallel spins.", "The band gap is indirect, from Γ to X. The least direct gap lies at X."], "on_the_method": {"known_error": "On compounds with a large volume per atom in our tests, it missed measured formation enthalpies by 0.06 eV per atom and volumes by 1.7% on average. Its competing phases and elements may have used any of our builds. Put on one zero, their energies agreed within 0.13 meV per atom in nine of ten, but about one magnetic run in fifty ended in another state."}}, "run_times": {"relaxation_and_ground_state": ["The learned potential PET-MAD, first guess at the structure, which DFT may not use (10 atoms): 11 s on 4 vCPUs (AMD EPYC).", "Our DFT code, r²SCAN+rVV10 single point, 2 runs (10 atoms): 10 s (16 k-points) and 19 s (3×3×3 k-mesh, spin-polarised) on 4 vCPUs (Intel Xeon).", "Our DFT code, r²SCAN+rVV10 relaxation (10 atoms, 3×3×3 k-mesh, 5 steps): 26 s on 4 vCPUs (Intel Xeon).", "Our DFT code, r²SCAN+rVV10 relaxation (10 atoms, 5×5×5 k-mesh, 2 steps): 9 s on 16 vCPUs (Intel Xeon).", "Our DFT code, r²SCAN+rVV10 single point with band energies, 2 runs (10 atoms, 3×3×3 k-mesh): 17 s (bands at 12 k-points) and 21 s (bands at 22 k-points) on 4 vCPUs (Intel Xeon).", "Our DFT code, r²SCAN+rVV10+SOC single point with band energies, 2 runs (10 atoms, 16 k-points): 15 s (with a search for the band edges over many further k-points) and 21 s (bands at 9 k-points) on 16 vCPUs (Intel Xeon).", "Together these used 19 vCPU-minutes."]}}